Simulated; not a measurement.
{"formula": "SrPt2InSn", "space_group": "P2_1/m", "property": "optical response and colour of a metal", "method": {"name": "r²SCAN", "program": "dft", "known_error": "In our tests on 21 metals, its reflectance near 633 nm missed the measured one by 4 percentage points in the median, but by 19 to 28 in copper, TiN and AuAl₂, and in an earlier test by 38 in VN."}, "notes": ["The spectrum is that of independent particles, without local fields or spin–orbit coupling. The free electrons' damping isn't calculated, but taken as 0.1 eV. The transitions between bands are smeared by 0.1 eV, and their lifetimes, which would smooth peaks and dips, are left out.", "A reflectance is a flat surface's at normal incidence, and the colour is that of its mirror reflection in daylight. They and ε are means over polarisations. The film is free-standing and has that mean ε, and the sunlight is AM1.5G. The sphere is far smaller than the wavelength, and a value for a range is a mean over photon energy.", "The lowest plasmon is taken as the first energy at which ε₁ rises through zero with an ε₂ under 2, or under 5 if that zero is sharp. The strongest peak of energy loss can lie far higher. Over 8 eV ε₁ often grazes zero, so the plasmon can be many eV wide, and another zero could have counted. Its energy hasn't been tested against measurement."], "structure": {"cell": {"a": 4.848, "b": 4.646, "c": 10.407, "beta": 93.84}, "sites": [["Sr", "2e", 0.2238, 0.25, 0.244], ["Pt", "2e", 0.2731, 0.25, 0.6251], ["Pt", "2e", 0.8329, 0.25, 0.9982], ["In", "2e", 0.3194, 0.25, 0.8847], ["Sn", "2e", 0.7553, 0.25, 0.5033]], "relaxed_in": "r²SCAN", "starting_structure": "a calculated one from the Open Quantum Materials Database"}, "values": {"unscreened_plasma_energy_of_free_electrons_eV": 4.33, "least_unscreened_plasma_energy_over_polarisations_eV": 2.79, "polarisation_of_plasmon_and_onset": "in the direction in which the crystal conducts best", "lowest_plasmon_eV": 11.72, "interband_onset_eV": null, "reflectance_percent": {"450 nm": 54, "550 nm": 65, "633 nm": 67, "650 nm": 67}, "permittivity_at_633_nm": {"ε1": -11, "ε2": 16}, "interband_ε2": {"0.5 eV": 69, "0.75 eV": 55, "1 eV": 39, "1.25 eV": 29, "1.5 eV": 25, "2 eV": 15, "3 eV": 6.7, "5 eV": 5.8}, "plasmonic_quality_−ε1/ε2_at_633_nm": 0.68, "colour_CIELAB": {"L*": 84, "a*": -2, "b*": 9, "C*": 9}, "sunlight_absorbed_by_an_opaque_piece_percent": 34, "daylight_through_a_10_nm_film_percent": 32, "width_of_hyperbolic_range_eV": 0.0, "absorption_of_a_small_sphere_in_water_um2_per_um3": {"400 to 700 nm": 26, "700 to 1350 nm": 4.4}, "mean_interband_ε2_from_800_to_2500_nm": 42}, "ground_state": {"method": "r²SCAN", "program": "dft", "energy_above_hull_meV_per_atom": 31, "magnetic_order": "none"}, "notes_on_the_results": {"notes": ["The free electrons' plasma energy is 4.33 eV (5.3 along b, 4.6 at 6° from a and 2.8 nearly perpendicular to the ab plane). The plasmon is given for light polarised in the direction in which the crystal conducts best. That polarisation's ε₁ first rises through zero at 4.08 eV, but with an ε₂ of 4.0 that is too damped to count as a plasmon. With such a loss a zero counts only if its width is under a fifth of its energy, and this one's width is 1.89 eV. The lowest zero that is sharp, or has little loss, is the plasmon at 11.72 eV.", "Up to 8 eV, the mean ε₂ of the transitions between bands has a local peak of 6.3 at 5.6 eV. For light polarised in the direction in which the crystal conducts best, the ε₂ of the transitions between bands is already over 1 at 0.3 eV, the lowest energy that is looked at, so no onset is given. A clear window, in which it stays under 1 just above the plasmon, is looked for only where the plasmon lies under 5 eV.", "At 633 nm, by axis, ε is −15 + 15i at 12° from a, −11 + 13i along b and −5.6 + 20i at 16° from c. Depending on the polarisation, the reflectance runs from 60 to 73%, a contrast of 13 points.", "Between 0.5 and 5 eV, a small sphere of it in water absorbs with its most prominent peak at 3.72 eV, where its cross-section for each volume is 67 μm² per μm³ and ε is −1.8 + 4.3i for the polarisation that absorbs most. The sphere's plasmon needs ε₁ near −3.5 and a small ε₂.", "From 3.45 eV to 4.50 eV, ε₁ is negative for one polarisation and positive for another, and that is the widest of several such stretches. But to count as hyperbolic it has to be larger in size than ε₂ in both, and no such range is 0.05 eV wide. Within that stretch it comes nearest at 4.00 eV, where ε is −1.4 + 4.7i nearly perpendicular to the bc plane and 1.6 + 5.3i at 9° from c.", "The remaining notes are on the crystal's structure and ground state.", "The crystal lies 31 meV per atom above another structure of this formula, one from OQMD in space group P2_1/m too but with its atoms arranged differently."]}, "run_times": {"this_property": ["r²SCAN single point with independent-particle optics (10 atoms, 270 k-points, 135-point k-mesh for the optics, 172 bands, k·p interpolation between the k-points): 60 s on 16 vCPUs (AMD EPYC)."]}}